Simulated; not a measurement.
{"formula": "Ag2InGaS4", "space_group": "I-4", "property": "refractive index and optical absorption", "method": {"name": "r²SCAN by independent particles, moved to HSE06's gap, without excitons, local fields, phonons or spin–orbit coupling", "program": "dft", "known_error": "In our tests on 54 crystals with direct gaps over 1.2 eV, it missed the refractive index measured below the gap by 3% on average, while Abbe numbers were about a quarter too high, and absorption near the edge was often only half the measured."}, "notes": ["The onsets share the error of HSE06's gap. In our tests on 80 compounds of Cu or Ag, HSE06 missed the measured gap by 0.35 eV on average, and was usually too narrow.", "The remaining notes are on the crystal's structure and ground state.", "r²SCAN puts Cu's and Ag's filled d levels too high, so such a compound's gap is typically 0.6 to 1.1 eV too narrow, and can close."], "caution": "Some of these results are doubtful; see the notes after them.", "values": {"refractive_index_at_long_wavelengths": 2.44, "electronic_permittivity": 5.98, "refractive_index_at_589_nm": 2.73, "refractive_index_at_589_nm_by_polarisation": {"across c": 2.77, "along c": 2.65}, "birefringence_at_long_wavelengths": 0.036, "birefringence_at_589_nm": 0.118, "abbe_number": null, "onset_of_direct_absorption_at_1_per_μm_eV": 1.95, "onset_above_band_gap_eV": 0.11, "onset_of_direct_absorption_at_10_per_μm_eV": 3.14, "direct_absorption_at_589_nm_per_μm": 2.8, "efficiency_of_an_ideal_solar_cell_0.5_μm_thick_by_direct_absorption_percent": 22.9}, "structure": {"cell": {"a": 5.824, "c": 10.872}, "sites": [["Ag", "2a", 0, 0, 0], ["Ag", "2c", 0, 0.5, 0.25], ["In", "2b", 0, 0, 0.5], ["Ga", "2d", 0, 0.5, 0.75], ["S", "8g", 0.2244, 0.2653, 0.6316]], "relaxed_in": "r²SCAN", "starting_structure": "a calculated one from the Materials Project"}, "ground_state": {"method": "r²SCAN", "program": "dft", "energy_above_hull_meV_per_atom": 0, "magnetic_order": "none"}, "notes_on_the_results": {"notes": ["Every transition is moved up by 0.67 eV, which makes the least direct gap 1.83 eV, as in HSE06. That is also its band gap.", "The transition across r²SCAN's least direct gap, at Γ, is allowed: its Kane energy 2|p|²/m is 1.9 eV, as a mean over polarisations (0.00 across c and 5.6 along c).", "Some polarisation reaches 1 per μm at 1.85 eV, and at 2.05 eV all of them do, a spread of 0.20 eV. By axis, it is first reached at 2.05 eV across c and 1.85 eV along c.", "Up to 9 eV, the mean ε₂, smoothed, has peaks of 4.4 at 3.8 eV, 4.6 at 4.4 eV, 7.0 at 5.7 eV and 8.3 at 7.5 eV.", "Light of 589 nm lies above the direct gap, so the index there is the real part of a complex one, which we haven't tested and which can change fast with the wavelength. The mean index rises by 0.0358 from 656 to 486 nm, for an Abbe number of 48.3, which doesn't count, since the crystal absorbs at or near those wavelengths.", "Sunlight (AM1.5G) offers 18.7 mA/cm² above the band gap of 1.83 eV, of which a film 500 nm thick on a mirror, with no reflection at its front, absorbs 16.2. With only the radiative loss of a perfect absorber with that gap, a film's efficiency would be 22.9%."]}, "run_times": {"this_property": ["HSE06 single point (8 atoms, 75 k-points): 77 s on 16 vCPUs (Intel Xeon).", "r²SCAN single point with independent-particle optics, 2 runs (8 atoms, 5×5×5 k-mesh): 9 s (1 k-point for the optics, 13 empty bands) and 66 s (35 empty bands) on 4 vCPUs (AMD EPYC).", "Together these used 26 vCPU-minutes."]}}